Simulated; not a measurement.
{"step": "AlClI2* → AlClI* + I*", "face": "IrAl(110)", "about": "Part of a network of reactions for the thermal atomic layer deposition of IrAl on itself. The slab was cut from the crystal at rev-vdW-DF2's lattice (a = 3.006 Å), and is 6.5 Å thick, with its lowest 50% of atoms held and Al and Ir outermost. In rev-vdW-DF2 it had the lowest surface energy, by only 1 to 3%, of 8 endings of 5 low-index faces that aren't polar, each in its smallest cell, at chemical potentials midway between those of the film's equilibria with its two neighbouring solids. In rev-vdW-DF2's tests of this slab with Cl, CO and an adatom, a finer k-mesh than the energies' moved an energy of adsorption by up to 0.04 eV (2.2%), a wider cell (where the site was the same) by 0.02 eV (1.0%), and more held layers by 0.08 eV (4.1%), where the percentages are of those energies' mean size.", "method": "Plane-wave PAW DFT in our DFT code. rev-vdW-DF2 made the structures and vibrations, from starts that learned potentials proposed, and r²SCAN+rVV10, optB88-vdW and RPBE are single points on those structures. optB88-vdW is close kin to rev-vdW-DF2, so their agreement shows little, and RPBE has no dispersion, so it binds large fragments too weakly. A star marks what is adsorbed. Each fragment is alone in its cell on a clean face, where a film that grows is crowded and rough. Energies are electronic, with no zero-point energy unless they say so. The slab is Al32Ir32, with its lowest 32 atoms held, in a cell of 1.02 nm² by 25 Å, with a dipole correction. Its k-mesh is 2×2 shifted for structures and 3×3 for energies, which are extrapolated from a Gaussian smearing of 0.2 eV. Each energy had a search for lower electronic states. rev-vdW-DF2's also tested for a magnet, and the other methods have spin only where it found one. Wavenumbers are with the slab held still, so by the reduced mass the stretch of a bond to one of its atoms is too low, by up to about half where that atom is much the lighter. Reactants and products are each at their lowest found, and apart, from runs that aren't among those timed here. Free molecules and solids were relaxed in rev-vdW-DF2 too, in cells and meshes of their own, and each method has one cutoff for them and the slab. Atoms count as bonded within 1.22 times the sum of their covalent radii plus 0.1 Å, and hollows of different stacking aren't told apart.", "search": "The learned potential PET-MAD began 18 scans and 40 guesses with the bonds half made, and refined the lowest, which it also tried at 24 other places. Another learned potential climbed from 32 copies of the lowest tops. DFT tried 2 of the lowest paths, and a lower one may exist. Moves between sites and conformers are taken to be faster than the step. One calculator jumped between all these structures, which is the likely cause of any warning on its trajectory's energy.", "known_errors": ["Against 15 barriers of small molecules on Ru, Rh, Ir and NiAl, derived from measurements (three are those of functionals that match molecular beams, one of them RPBE), the mean absolute error was 0.41 eV (46% of the mean size) in rev-vdW-DF2, 0.50 (55%) in r²SCAN+rVV10, 0.35 (39%) in optB88-vdW and 0.16 (18%) in RPBE. On average rev-vdW-DF2 put the 7 from the gas 0.56 eV (77%) too low, the 5 splittings on the surface 0.29 eV (31%) too low and the 3 recombinations 0.28 eV (22%) too high. In rev-vdW-DF2, 29 differences between them of over 0.2 eV (0.87 on average) were 58% off, and 86% had the right sign. So rev-vdW-DF2 missed our pass mark (0.2 eV and 25%, with differences under 50% off and 85% right in sign). RPBE met it. Trends between faces are barely tested. No measured case had a halogen, a precursor or a large ligand, or was on Mo or a silicide.", "In all 26 whole reactions that were checked against tabulated enthalpies (of metal halides, carbonyls and RuO₄), all four methods put the way from the gaseous precursor to the film too far uphill, by a mean 1.6 to 1.9 eV a molecule (47% to 57% of the mean size). Their spread doesn't show this error, and how it's shared among the steps is unknown.", "A random 162 steps were searched again on PET-MAD alone, about three times as hard and from another seed. In rev-vdW-DF2 its top was over 0.1 eV lower (about 14% of a typical barrier) in 24, and that much higher in 11. Only 10 of the lower ones were converged saddles that lead to the products, and those were at most 0.5 eV lower.", "As a test of the program alone, VASP made r²SCAN+rVV10 single points on the same structures for 1099 steps of smaller fragments without spin. Its barriers differed from our DFT code's by a mean 0.004 eV (0.6% of their mean size), and by at most 0.03."], "outcome": "The top is a saddle that was converged on DFT's forces, with a negative curvature along its mode. DFT relaxations from its two sides gave the structures before and after it. Those could stop at 0.05 eV/Å, so either may be a shelf and no true minimum.", "top_above_the_reactants_eV": {"rev-vdW-DF2": 0.03, "r²SCAN+rVV10": 0.01, "optB88-vdW": 0.05, "RPBE": 0.06, "range": "0.05 eV, of values near zero (0.04 eV without RPBE)"}, "top_above_the_free_molecule_eV": {"rev-vdW-DF2": -3.18, "r²SCAN+rVV10": -3.55, "optB88-vdW": -3.08, "RPBE": -1.92, "range": "1.63 eV, 56% of their mean size (0.47 eV without RPBE)", "signs": "agree"}, "reaction_energy_eV": {"rev-vdW-DF2": -0.03, "r²SCAN+rVV10": -0.06, "optB88-vdW": 0.04, "RPBE": -0.04, "range": "0.10 eV, of values near zero (0.10 eV without RPBE)", "signs": "differ"}, "rates": {"about": "By transition-state theory, at kT/h over the highest in free energy of the top and the two sides, with no tunnelling, diffusion or count of equivalent paths. Where two fragments meet, a constant is per site, and is to be multiplied by both coverages. The adsorbate's atoms vibrate harmonically on a rigid slab, with imaginary modes and those under 50 cm⁻¹ raised to that, which understates the entropy of what is loosely bound.", "°C": [200, 300, 400], "forward": {"rev-vdW-DF2_zero_point_change_to_the_top_eV": 0.0, "rev-vdW-DF2_prefactor_over_the_top_at_300_°C_per_s": "2.2e+12", "log10_rate_constant_per_s": {"rev-vdW-DF2": [12.1, 12.1, 12.2], "r²SCAN+rVV10": [12.3, 12.3, 12.3], "optB88-vdW": [11.9, 11.9, 12.0], "RPBE": [11.7, 11.8, 11.9], "range": [0.6, 0.5, 0.4], "range_without_RPBE": [0.4, 0.4, 0.3]}}, "backward": {"rev-vdW-DF2_zero_point_change_to_the_top_eV": 0.0, "rev-vdW-DF2_prefactor_over_the_top_at_300_°C_per_s": "1.6e+12", "log10_rate_constant_per_s": {"rev-vdW-DF2": [11.6, 11.7, 11.8], "r²SCAN+rVV10": [11.4, 11.6, 11.7], "optB88-vdW": [12.1, 12.1, 12.1], "RPBE": [11.1, 11.3, 11.4], "range": [1.0, 0.8, 0.7], "range_without_RPBE": [0.7, 0.5, 0.4]}}, "from_the_gas": {"about": "Of an ideal gas that is trapped at every collision, and then either leaves or takes this step, on 15 sites a nm².", "collisions_per_site_and_s_at_10_Pa": [4500.0, 4100.0, 3800.0], "log10_chance_per_collision": {"rev-vdW-DF2": [0.0, 0.0, 0.0], "r²SCAN+rVV10": [0.0, 0.0, 0.0], "optB88-vdW": [0.0, 0.0, 0.0], "RPBE": [0.0, 0.0, 0.0], "range": [0.0, 0.0, 0.0], "range_without_RPBE": [0.0, 0.0, 0.0]}}}, "in_rev-vdW-DF2": {"apart": {"AlClI2*": "Al to 1 Al and 1 Ir; I to 1 Ir; I to 1 Al and 1 Ir", "AlClI*": "Al to 2 Al and 1 Ir; I to 1 Ir", "I*": "I to 1 Al and 2 Ir"}, "along_the_path": {"before": {"eV_against_the_top_on_the_structures_mesh": -0.04, "parting_Al1–I3_Å": 2.94, "bonded": "Al to 1 Al and 1 Ir; I to 1 Al and 1 Ir; I to 1 Ir"}, "top": {"eV_against_the_top_on_the_structures_mesh": 0.0, "parting_Al1–I3_Å": 3.25, "bonded": "Al to 1 Al and 1 Ir; I to 1 Al and 1 Ir; I to 1 Ir"}, "after": {"eV_against_the_top_on_the_structures_mesh": -0.06, "parting_Al1–I3_Å": 3.74, "bonded": "Al to 1 Ir; I to 1 Al and 2 Ir; I to 1 Ir"}}, "at_the_top": {"bonds_to_the_slab_Å": {"Al1–Ir(s)": [2.38], "Al1–Al(s)": [3.11], "I3–Ir(s)": [2.76], "I3–Al(s)": [2.9], "I4–Ir(s)": [2.78]}, "own_bonds_Å": {"Al1–Cl2": 2.12, "Al1–I3": 3.25, "Al1–I4": 2.7}, "bader_charge_e": 0.42, "bader_charges_e": {"Al1": 1.98, "Cl2": -0.81, "I3": -0.32, "I4": -0.43}, "work_function_eV": {"clean": 5.22, "with_it": 5.21}, "d_band_centre_of_the_bonded_atoms_when_clean_eV": -1.69, "largest_move_of_a_slab_atom_Å": 0.16, "wavenumbers_cm-1": "23i 37 41 51 62 81 102 108 124 168 278 536", "structure_Å": "Al1 0.00 0.00 2.15; Cl2 -0.52 -0.89 4.00; I3 -2.27 2.33 2.29; I4 1.85 1.91 2.63; Al(s) -0.77 1.93 -0.16; Ir(s) 0.06 -0.51 -0.17; Ir(s) -3.41 2.02 -0.20; Ir(s) 1.83 1.98 -0.15"}}, "notes": ["No barrier was sought between the gas and its adsorbed state."], "run_times": ["a search for a fragment's poses with the learned potential PET-MAD (68 atoms): 137 s on 16 vCPUs (AMD EPYC).", "a search for a step's saddles with the learned potential PET-MAD (68 atoms): 426 s on 16 vCPUs (AMD EPYC).", "rev-vdW-DF2 search for a saddle and its ends in our DFT code, with the learned potential PET-MAD choosing the steps (68 atoms): 218 s on 16 vCPUs (AMD EPYC).", "rev-vdW-DF2 relaxation of a slab in our DFT code (64 atoms): 18 s on 16 vCPUs (AMD EPYC).", "rev-vdW-DF2 single point on a slab in our DFT code, with a search for lower electronic states, 3 runs (64 to 68 atoms): 13 to 160 s each on 16 vCPUs (AMD EPYC).", "r²SCAN+rVV10 single point on a slab in our DFT code, with a search for lower electronic states, 2 runs (64 to 68 atoms): 79 to 88 s each on 16 vCPUs (AMD EPYC).", "optB88-vdW single point on a slab in our DFT code, with a search for lower electronic states, 2 runs (64 to 68 atoms): 28 to 30 s each on 16 vCPUs (AMD EPYC).", "RPBE single point on a slab in our DFT code, with a search for lower electronic states, 2 runs (64 to 68 atoms): 19 to 21 s each on 16 vCPUs (AMD EPYC).", "searches for saddles and their ends with a learned potential, and not DFT (68 atoms): 21 s on one shared H100.", "rev-vdW-DF2 force constants of an adsorbate by finite differences in our DFT code (68 atoms): 232 s on 16 vCPUs (AMD EPYC)."]}